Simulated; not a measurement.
{"formula": "BaCaBiH", "space_group": "P4/nmm", "property": "orbital make-up of the electronic states", "method": {"name": "r²SCAN+rVV10, with Löwdin's projections of the states", "program": "our DFT code", "known_error": "In our tests on 61 crystals, our DFT code and VASP agreed within 0.05 eV on a centre and 1 point on a share nine times in ten, but another choice of orbitals often changes a share by 10 to 60% of itself, and typically moves a centre by 0.1 eV, or by 0.3 for an early metal's d and 0.7 for a metal's p."}, "notes": ["Our DFT code projects the states on free atoms' orbitals, made orthogonal by Löwdin's method, and our own script averages over energy, so counts and shares are approximate.", "A shell's centre is the mean energy of the middle 80% of its filled states, over all its element's atoms, and its marks are the means around their 10% and 90% points. Its count includes its share of the bonds, so a formally empty shell has one too.", "Energies are from the valence-band top, and states are counted down to −12 eV, or −17 for Ba 5p, Bi 6s and Bi 6p. A shell may have gaps between its marks, so its centre is a mean and needn't be a level. Weight in a distant band can pull a mark far out, and the centre too.", "The shares of the highest filled and the lowest empty state are means over any states that are degenerate with them. Those within 0.3 eV can differ, since a flatter band nearby can outweigh that state.", "The rest of the states lies in shells that aren't named, such as most elements' outer s, or in no orbital, as between the atoms. Most metals' empty p shells aren't projected on, so their neighbours' counts and shares take in part of that weight.", "The empty d shells of Ba and Ca are projected on for the shares, and not for the counts.", "The d shells of Ba and Ca are wide enough to take in part of the neighbours' states, so their weight in the filled states can be too high.", "These states are calculated without spin–orbit coupling, which would split Ba 5p and Bi 6p.", "The remaining notes are on the crystal's structure and ground state.", "Without spin–orbit coupling, the gap in r²SCAN+rVV10 of a compound of Pb, Bi or Po can be far wider than the real one, as it is in PbTe and Bi₂Te₃.", "With spin–orbit coupling a gap in r²SCAN+rVV10 is usually too narrow, so it needn't be nearer the real one than the gap without."], "structure": {"origin_choice": 2, "cell": {"a": 5.023, "c": 9.494}, "sites": [["Ba", "2c", 0.25, 0.25, 0.387], ["Ca", "2a", 0.75, 0.25, 0], ["Bi", "2c", 0.25, 0.25, 0.7946], ["H", "2b", 0.75, 0.25, 0.5]], "relaxed_in": "r²SCAN+rVV10", "starting_structure": "a calculated one from the Alexandria database"}, "values": {"filled_shells": {"Ba 5p": {"electrons_per_atom": 6.0, "centre_eV": -12.79, "lower_mark_eV": -13.0, "upper_mark_eV": -12.6}, "Bi 6s": {"electrons_per_atom": 1.8, "centre_eV": -9.34, "lower_mark_eV": -9.5, "upper_mark_eV": -8.9}, "Bi 6p": {"electrons_per_atom": 4.8, "centre_eV": -0.7, "lower_mark_eV": -1.9, "upper_mark_eV": -0.2}, "H 1s": {"electrons_per_atom": 1.6, "centre_eV": -1.8, "lower_mark_eV": -2.5, "upper_mark_eV": -0.6}}, "shares_within_0.3_eV_of_the_valence_band_top_percent": {"Bi 6p": 67, "Ca 3d": 16, "Ba 5d": 9, "H 1s": 5, "the rest": 3}, "shares_within_0.3_eV_of_the_conduction_band_bottom_percent": {"Ca 3d": 45, "Ba 5d": 26, "Bi 6p": 4, "Bi 6s": 1, "the rest": 24}, "shares_of_the_highest_filled_state_percent": {"Bi 6p": 89, "Ba 5d": 4, "Ca 3d": 2, "the rest": 5}, "shares_of_the_lowest_empty_state_percent": {"Ca 3d": 43, "Ba 5d": 23, "Bi 6p": 3, "the rest": 31}}, "ground_state": {"method": "r²SCAN+rVV10", "program": "our DFT code", "energy_above_hull_meV_per_atom": 77, "magnetic_order": "none"}, "notes_on_the_results": {"notes": ["The highest energy at which Ba 5p holds most of the states is −12.53 eV, and the next band begins 2.85 eV above that."]}, "run_times": {"this_property": ["Our DFT code, r²SCAN+rVV10 single point with density of states, 2 runs (8 atoms, 75 k-points, 726-point k-mesh for the density of states): 7 s each on 16 vCPUs (AMD EPYC).", "Of these, the runs added for the analysis of the shells (methods run: r²SCAN+rVV10) used 1.9 vCPU-minutes.", "Of these, the runs added for the analysis of the band edges (methods run: r²SCAN+rVV10) used 1.9 vCPU-minutes.", "A calculation may also rest on runs that weren't added for it."]}}